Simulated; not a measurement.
{"formula": "CaLaAgS3", "space_group": "Pnma", "property": "refractive index and optical absorption", "method": {"name": "r²SCAN by independent particles, moved to HSE06's gap, without excitons, local fields, phonons or spin–orbit coupling", "program": "dft", "known_error": "In our tests on 54 crystals with direct gaps over 1.2 eV, it missed the refractive index measured below the gap by 3% on average, while Abbe numbers were about a quarter too high, and absorption near the edge was often only half the measured."}, "notes": ["r²SCAN misplaces the f levels of La, so the transitions from or to them are unreliable.", "The onsets share the error of HSE06's gap. In our tests on 80 compounds of Cu or Ag, HSE06 missed the measured gap by 0.35 eV on average, and was usually too narrow.", "The remaining notes are on the crystal's structure and ground state.", "r²SCAN puts Cu's and Ag's filled d levels too high, so such a compound's gap is typically 0.6 to 1.1 eV too narrow, and can close."], "values": {"refractive_index_at_long_wavelengths": 2.5, "electronic_permittivity": 6.23, "refractive_index_at_589_nm": 2.67, "refractive_index_at_589_nm_by_polarisation": {"along a": 2.67, "along b": 2.66, "along c": 2.69}, "birefringence_at_long_wavelengths": 0.009, "birefringence_at_589_nm": 0.028, "abbe_number": null, "onset_of_direct_absorption_at_1_per_μm_eV": 2.83, "onset_above_band_gap_eV": 0.2, "onset_of_direct_absorption_at_10_per_μm_eV": 3.43, "direct_absorption_at_589_nm_per_μm": 0, "efficiency_of_an_ideal_solar_cell_0.5_μm_thick_by_direct_absorption_percent": 6.6}, "structure": {"cell": {"a": 11.436, "b": 4.157, "c": 11.662}, "sites": [["Ag", "4c", 0.2478, 0.25, 0.2159], ["Ca", "4c", 0.3343, 0.25, 0.4913], ["La", "4c", 0.4871, 0.25, 0.8175], ["S", "4c", 0.0482, 0.25, 0.1326], ["S", "4c", 0.216, 0.25, 0.8312], ["S", "4c", 0.3964, 0.25, 0.0596]], "relaxed_in": "r²SCAN", "starting_structure": "a calculated one from the Open Quantum Materials Database"}, "ground_state": {"method": "r²SCAN", "program": "dft", "energy_above_hull_meV_per_atom": 92, "magnetic_order": "none"}, "notes_on_the_results": {"notes": ["Every transition is moved up by 0.55 eV, which makes the least direct gap 2.67 eV, as in HSE06. The band gap in HSE06 is 2.63 eV, and without phonons nothing is absorbed between the two.", "The transition across r²SCAN's least direct gap, at Γ, is forbidden or nearly so: its Kane energy 2|p|²/m is under 0.01 eV. The first transition at that point whose mean Kane energy is 1 eV or more lies 0.63 eV higher.", "Some polarisation reaches 1 per μm at 2.80 eV, and at 3.05 eV all of them do, a spread of 0.25 eV. By axis, it is first reached at 2.85 eV along a, 3.05 eV along b and 2.80 eV along c.", "Up to 10 eV, the mean ε₂, smoothed by 0.1 eV, has a peak of 8.9 at 5.9 eV.", "The mean index rises by 0.1682 from 656 to 486 nm, for an Abbe number of 9.9, which doesn't count, since the crystal absorbs at or near those wavelengths.", "Sunlight (AM1.5G) offers 4.8 mA/cm² above the band gap of 2.63 eV, of which a film 500 nm thick on a mirror, with no reflection at its front, absorbs 3.1. With only the radiative loss of a perfect absorber with that gap, a film's efficiency would be 6.6%."]}, "run_times": {"this_property": ["HSE06 single point with band energies (24 atoms, 24 k-points, bands at 3 k-points): 75 s on 32 vCPUs (Intel Xeon).", "r²SCAN single point with independent-particle optics (24 atoms, 32 k-points, 287 bands, k·p interpolation between the k-points): 6.2 min on 4 vCPUs (Intel Xeon).", "r²SCAN single point with independent-particle optics (24 atoms, 32 k-points, 1 k-point for the optics, 109 empty bands): 70 s on 4 vCPUs (Intel Xeon).", "Together these used 69 vCPU-minutes."]}}